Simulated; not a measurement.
{"conductor": "Mo (bcc)", "boundary": "Σ3 (110) twist boundary", "disorientation_deg": 60.0, "guest": "P", "series": ["The resistance that guests add to the Σ3 (110) twist boundary of Mo (bcc)", "The resistance that P adds to conductors' grain boundaries"], "method": "Landauer transmission at zero bias between two semi-infinite perfect crystals, from plane-wave PAW DFT in our DFT code, in r²SCAN, PBEsol and LAK (the meta-GGA of Lebeda, Aschebrock and Kümmel), all on one structure. The junction's potential comes from a slab of 69 atoms, with about 15 Å or more of each crystal, k-points that span 38 Å or more, a Gaussian smearing of 0.1 eV and no search for lower electronic states. Each crystal's potential comes from a bulk run of its own. The plane waves fade out smoothly around 450 eV in r²SCAN, 300 eV in PBEsol and 570 eV in LAK. The conductance per area, G, is averaged over the electrons' energies at 300 K, with the atoms at rest, and is summed over 1,633 inequivalent k-points in r²SCAN, which the program refined. With G₁ and G₂ the perfect crystals' ballistic conductances, the specific resistance is 1/G − (1/G₁ + 1/G₂)/2, a formula that takes the arriving electrons' directions to be randomised. 1 fΩ m² is 10⁻¹⁵ Ω m². Those sizes and methods are of the cell with 4.75 guests per nm². The clean boundary has the same cutoffs, in its own repeat.", "structure_found_by": "The clean boundary is flat, ordered and at 0 K. 2,604 trials on interatomic potentials, ranked by the learned potential PET-MAD, proposed its forms. r²SCAN relaxed the best in a periodic bicrystal, whose boundaries are about 15 Å apart, and this is the lowest that ended soundly, or the simplest that ties with it. It was then set between two perfect crystals at r²SCAN's lattice, which were held at the offset of that bicrystal's grains, and r²SCAN relaxed the 20 Å between them again, in a slab with about 7 Å or more of each. At 1.19 guests per nm², a learned potential proposed the guest's sites, r²SCAN relaxed 8 of them, and the lowest sound one was taken. Each denser cell starts from that site in a smaller repeat, with no new search, so it needn't be the lowest form at its coverage, and whether it would form wasn't calculated. Every cell was relaxed as a bicrystal with guests at one of its two boundaries, whose grains could part and slide, and then between perfect crystals as the clean one was. The guests are an ordered array, and not a random one. The dilute guest had no moment over 0.1 μB, so no cell has spin.", "tests": "On 15 ordered grain boundaries in 11 conductors, 25 Å of each crystal in the slab changed the resistance by at most 0.5%. Relaxing a region about 10 Å thicker around each of those boundaries changed its resistance by at most 2%. As a second code, SIESTA with TBtrans repeated 200 of our smaller ordered boundaries in PBEsol, on the same structures and by the same formula. Of those, 95 had a guest, and 183 were drawn at random. It gave no result on 2 more. Our DFT code's whole resistance differed from SIESTA's by a median 1.3%, and by at most 20%. In seven null tests, in which the guest was the host's own atom in a shaken supercell, the resistance came within 1.5% of the clean boundary's, and our margin for a real change is twice that. Without the refined run, what the guests add in the main method moved by a median 0.2% of the clean boundary's resistance, and by at most 3%, in 51 cells of 19 cases. A null test at copper's coherent twin was then 3.6% off, so without that run the margin is 7% at a boundary that reflects under a tenth.", "lab_check": "We found no usable measurement of what a known amount of an impurity adds to a boundary's resistance. On elemental metals' clean boundaries this method missed its lab check, as in earlier studies, since real polycrystals resisted up to several times as much.", "the_dilute_site": {"about": "In r²SCAN, PBEsol and RPBE, on r²SCAN's structures, scaled to each method's lattice, at a fixed length and at 0 K. A negative energy favours the boundary over the guest's lowest site in the bulk. In 20 tests, twice the area moved such an energy by about 0.04 eV on average (3 to 6% of the mean size), and by 0.2 eV at most. The lab check above isn't of these energies.", "sort": "in place of Mo", "distance_from_the_boundary's_plane_A": 1.3, "segregation_energy_eV": {"r²SCAN": -0.43, "PBEsol": -0.38, "RPBE": -0.41}}, "by_coverage": [{"guests_per_nm2": 1.19, "guests'_spacing_along_their_rows_and_between_those_A": [9.5, 8.9], "doubts": ["Some of these results are doubtful; see the notes after them."], "results": {"r²SCAN": {"specific_resistance_fOhm_m2": 0.939, "conductance_per_fOhm_m2": 0.5546, "perfect_crystal's_ballistic_conductance_per_fOhm_m2": 1.16, "percent_of_channels_reflected": 52.1, "percent_that_must_reflect_for_want_of_a_channel_at_the_same_wavevector_of_this_cell": 7.0, "program's_estimate_of_the_k_sum's_error_in_the_conductance_percent": 0.7}, "PBEsol": {"specific_resistance_fOhm_m2": 0.899, "conductance_per_fOhm_m2": 0.5765, "perfect_crystal's_ballistic_conductance_per_fOhm_m2": 1.2, "percent_of_channels_reflected": 51.8, "percent_that_must_reflect_for_want_of_a_channel_at_the_same_wavevector_of_this_cell": 6.0, "program's_estimate_of_the_k_sum's_error_in_the_conductance_percent": 0.7}, "LAK": {"specific_resistance_fOhm_m2": 0.99, "conductance_per_fOhm_m2": 0.5294, "perfect_crystal's_ballistic_conductance_per_fOhm_m2": 1.11, "percent_of_channels_reflected": 52.4, "percent_that_must_reflect_for_want_of_a_channel_at_the_same_wavevector_of_this_cell": 7.0, "program's_estimate_of_the_k_sum's_error_in_the_conductance_percent": 0.7}}, "clean_boundary's_specific_resistance_fOhm_m2": {"r²SCAN": 0.76, "PBEsol": 0.741, "LAK": 0.792}, "added_resistance_fOhm_m2": {"r²SCAN": 0.179, "PBEsol": 0.158, "LAK": 0.198}, "added_as_percent_of_the_clean": {"r²SCAN": 24, "PBEsol": 21, "LAK": 25}, "agreement": "All 3 methods with a value have it raise the resistance, by 21% to 25%.", "in_r²SCAN": {"guest's_neighbours_within_1.25_times_its_shortest_bonds_A": {"Mo": [2.59, 2.6, 2.67, 2.68, 2.7, 2.71, 2.71, 2.72, 2.99, 3.0, 3.21, 3.22]}, "widening_over_the_clean_boundary_A": -0.04, "grains'_slide_from_the_start_A": 0.35, "largest_change_in_a_distance_under_3.5_A_from_the_start_A": 0.3, "guest's_Bader_charge_e": -1.07}, "notes_on_the_results": {"doubts": ["In r²SCAN and PBEsol and LAK this cell or the clean one lacks the second, refined self-consistent run, so their difference is less sure."]}}, {"guests_per_nm2": 2.37, "guests'_spacing_along_their_rows_and_between_those_A": [5.5, 7.7], "doubts": ["Some of these results are doubtful; see the notes after them."], "results": {"r²SCAN": {"specific_resistance_fOhm_m2": 0.939, "conductance_per_fOhm_m2": 0.5545, "perfect_crystal's_ballistic_conductance_per_fOhm_m2": 1.16, "percent_of_channels_reflected": 52.0, "percent_that_must_reflect_for_want_of_a_channel_at_the_same_wavevector_of_this_cell": 8.0, "program's_estimate_of_the_k_sum's_error_in_the_conductance_percent": 0.7}, "PBEsol": {"specific_resistance_fOhm_m2": 0.906, "conductance_per_fOhm_m2": 0.5744, "perfect_crystal's_ballistic_conductance_per_fOhm_m2": 1.2, "percent_of_channels_reflected": 52.0, "percent_that_must_reflect_for_want_of_a_channel_at_the_same_wavevector_of_this_cell": 8.0, "program's_estimate_of_the_k_sum's_error_in_the_conductance_percent": 0.6}, "LAK": {"specific_resistance_fOhm_m2": 0.988, "conductance_per_fOhm_m2": 0.5299, "perfect_crystal's_ballistic_conductance_per_fOhm_m2": 1.11, "percent_of_channels_reflected": 52.3, "percent_that_must_reflect_for_want_of_a_channel_at_the_same_wavevector_of_this_cell": 9.0, "program's_estimate_of_the_k_sum's_error_in_the_conductance_percent": 0.7}}, "clean_boundary's_specific_resistance_fOhm_m2": {"r²SCAN": 0.76, "PBEsol": 0.741, "LAK": 0.792}, "added_resistance_fOhm_m2": {"r²SCAN": 0.179, "PBEsol": 0.165, "LAK": 0.196}, "added_as_percent_of_the_clean": {"r²SCAN": 24, "PBEsol": 22, "LAK": 25}, "agreement": "All 3 methods with a value have it raise the resistance, by 22% to 25%.", "in_r²SCAN": {"guest's_neighbours_within_1.25_times_its_shortest_bonds_A": {"Mo": [2.55, 2.56, 2.61, 2.62, 2.66, 2.67, 2.76, 2.9, 2.9, 3.08, 3.13]}, "widening_over_the_clean_boundary_A": -0.09, "grains'_slide_from_the_start_A": 0.39, "largest_change_in_a_distance_under_3.5_A_from_the_start_A": 0.43, "guest's_Bader_charge_e": -1.06}, "notes_on_the_results": {"doubts": ["From its start at the searched site the grains slid by 0.4 Å, and neighbours' distances changed by up to 0.4 Å. So the boundary has changed its form, and the added resistance includes that.", "In r²SCAN and PBEsol and LAK this cell or the clean one lacks the second, refined self-consistent run, so their difference is less sure."]}}, {"guests_per_nm2": 4.75, "guests'_spacing_along_their_rows_and_between_those_A": [2.7, 7.7], "doubts": ["Some of these results are doubtful; see the notes after them."], "results": {"r²SCAN": {"specific_resistance_fOhm_m2": 0.951, "conductance_per_fOhm_m2": 0.5508, "perfect_crystal's_ballistic_conductance_per_fOhm_m2": 1.16, "percent_of_channels_reflected": 52.4, "percent_that_must_reflect_for_want_of_a_channel_at_the_same_wavevector_of_this_cell": 11.0, "program's_estimate_of_the_k_sum's_error_in_the_conductance_percent": 0.6}, "PBEsol": {"specific_resistance_fOhm_m2": 0.904, "conductance_per_fOhm_m2": 0.5751, "perfect_crystal's_ballistic_conductance_per_fOhm_m2": 1.2, "percent_of_channels_reflected": 52.0, "percent_that_must_reflect_for_want_of_a_channel_at_the_same_wavevector_of_this_cell": 11.0, "program's_estimate_of_the_k_sum's_error_in_the_conductance_percent": 0.6}, "LAK": {"specific_resistance_fOhm_m2": 1.01, "conductance_per_fOhm_m2": 0.5244, "perfect_crystal's_ballistic_conductance_per_fOhm_m2": 1.11, "percent_of_channels_reflected": 52.8, "percent_that_must_reflect_for_want_of_a_channel_at_the_same_wavevector_of_this_cell": 11.0, "program's_estimate_of_the_k_sum's_error_in_the_conductance_percent": 0.7}}, "clean_boundary's_specific_resistance_fOhm_m2": {"r²SCAN": 0.76, "PBEsol": 0.741, "LAK": 0.792}, "added_resistance_fOhm_m2": {"r²SCAN": 0.191, "PBEsol": 0.163, "LAK": 0.216}, "added_as_percent_of_the_clean": {"r²SCAN": 25, "PBEsol": 22, "LAK": 27}, "agreement": "All 3 methods with a value have it raise the resistance, by 22% to 27%.", "in_r²SCAN": {"guest's_neighbours_within_1.25_times_its_shortest_bonds_A": {"Mo": [2.6, 2.61, 2.62, 2.63, 2.65, 2.65, 2.7], "P": [2.73, 2.73]}, "widening_over_the_clean_boundary_A": -0.15, "grains'_slide_from_the_start_A": 0.26, "largest_change_in_a_distance_under_3.5_A_from_the_start_A": 1.12, "guest's_Bader_charge_e": -0.84}, "notes_on_the_results": {"doubts": ["From its start at the searched site the grains slid by 0.3 Å, and neighbours' distances changed by up to 1.1 Å. So the boundary has changed its form, and the added resistance includes that.", "In r²SCAN and PBEsol and LAK this cell or the clean one lacks the second, refined self-consistent run, so their difference is less sure."]}}], "the_boundary": {"about": "In r²SCAN, for the clean boundary in the periodic bicrystal. A bond joins atoms within 3.8 Å. An atom is disturbed if its neighbours lie, as a root mean square, over a tenth of the shortest bond from their places in either grain.", "lattice_constants_A": [3.151, 3.151, 3.151], "energy_J_m2": 0.673, "excess_volume_A3_per_A2": 0.07, "repeat's_area_A2": 21.1, "the_boundary's_plane_is": "no mirror or glide plane", "disturbed_atoms_per_nm2": 28.5, "net_bonds_missing_per_nm2": 0.0, "shortest_distances_A": {"bicrystal": {"Mo–Mo": 2.7}, "bulk": {"Mo–Mo": 2.73}}}, "structure_at_4.75_guests_per_nm2": {"guest's_place_among_the_atoms_between_counted_from_0": 14, "repeat_in_the_plane_A": [[7.7178, 0.0, 0.0], [0.0, 2.7287, 0.0]], "lower_crystal": {"fills_the_heights_below_A": 3.385, "vectors_A": [[0.0, -2.7287, 0.0], [2.5726, 0.9096, 0.0], [-1.2863, 0.9096, 2.2279]], "atoms_A": [["Mo", 5.145, 0.44, 6.727]]}, "atoms_between_A": [["Mo", 6.432, 2.261, 4.497], ["Mo", 1.286, 0.439, 4.502], ["Mo", 3.858, 1.348, 4.498], ["Mo", 2.574, 2.261, 6.729], ["Mo", 5.146, 0.438, 6.729], ["Mo", 0.002, 1.345, 6.73], ["Mo", 1.285, 0.437, 8.944], ["Mo", 6.434, 2.266, 8.956], ["Mo", 3.854, 1.341, 8.963], ["Mo", 5.148, 0.435, 11.14], ["Mo", 0.014, 1.371, 11.175], ["Mo", 2.562, 2.239, 11.172], ["Mo", 6.404, 2.27, 13.326], ["Mo", 3.846, 1.355, 13.337], ["P", 1.274, 1.714, 13.487], ["Mo", 2.308, 0.367, 15.474], ["Mo", 7.465, 1.35, 15.59], ["Mo", 4.898, 2.262, 15.64], ["Mo", 3.584, 1.348, 17.78], ["Mo", 1.042, 2.226, 17.788], ["Mo", 6.175, 0.407, 17.809], ["Mo", 2.307, 0.408, 20.009], ["Mo", 7.458, 1.32, 20.011], ["Mo", 4.879, 2.232, 20.013], ["Mo", 1.024, 2.23, 22.243], ["Mo", 3.597, 1.321, 22.243], ["Mo", 6.17, 0.411, 22.245]], "upper_crystal": {"fills_the_heights_above_A": 23.357, "vectors_A": [[2.5726, -0.9096, 0.0], [0.0, 2.7287, 0.0], [-1.2863, -0.9096, 2.2279]], "atoms_A": [["Mo", 1.024, -0.5, 22.243]]}}, "run_times": ["r²SCAN relaxation between two leads, in our DFT code, 2 runs (45 atoms): 73 to 91 s each on 16 vCPUs (AMD EPYC).", "r²SCAN relaxation of a bicrystal and its third vector, in our DFT code, 2 runs (78 to 156 atoms): 14 to 24 s each on one H100.", "r²SCAN relaxation of a bicrystal and its third vector, in our DFT code, 2 runs (78 to 156 atoms): 87 to 231 s each on 32 vCPUs (AMD EPYC 9755).", "r²SCAN relaxation between two leads, in our DFT code, 2 runs (90 to 180 atoms): 13 to 30 s each on one H100.", "r²SCAN transmission in our DFT code, 2 runs (138 to 276 atoms): 217 to 574 s each on one H100.", "PBEsol transmission in our DFT code, 2 runs (138 to 276 atoms): 187 to 495 s each on one H100.", "LAK transmission in our DFT code, 2 runs (138 to 276 atoms): 222 to 782 s each on one H100.", "r²SCAN transmission in our DFT code, 2 runs (69 atoms): 2,559 to 2,684 s each on 16 vCPUs (Intel Xeon, Intel Xeon 6975P-C).", "PBEsol transmission in our DFT code, 2 runs (69 atoms): 1,238 to 2,488 s each on 16 vCPUs (AMD EPYC, Intel Xeon).", "LAK transmission in our DFT code, 2 runs (69 atoms): 3,200 to 3,972 s each on 16 vCPUs (AMD EPYC 9755, Intel Xeon).", "r²SCAN relaxation of a bicrystal and its third vector, in our DFT code, 2 runs (39 atoms): 41 to 101 s each on 16 vCPUs (AMD EPYC, Intel Xeon)."]}